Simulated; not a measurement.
{"formula": "Rb2CaThO4", "space_group": "P2/m", "property": "electric field gradients and quadrupole couplings", "method": {"name": "r²SCAN", "program": "dft", "known_error": "In our tests on 74 crystals, 83 quadrupole couplings of various elements lay typically 10% from the measured ones, and within 25% four times in five, though small ones can be far off."}, "notes": ["The gradients are for atoms at rest. Vzz is the tensor's principal value of largest size. A coupling is the size of eQVzz/h, for the isotope's tabulated quadrupole moment Q (Stone, IAEA, INDC(NDS)-0833, 2021). A site's number counts its element's sites in the structure's order.", "Spin–orbit coupling is left out, which can move the gradients at and beside Th. In our tests it moved some heavy elements' by next to nothing, and Bi's in Bi₂Se₃ by over half.", "We haven't compared a gradient at Th with measurement, so the known error doesn't cover it.", "The remaining notes are on the crystal's structure and ground state.", "The gap in r²SCAN is typically 20 to 30% too narrow, by our tests.", "With spin–orbit coupling a gap in r²SCAN is usually too narrow, so it needn't be nearer the real one than the gap without."], "caution": "Some of these results are doubtful; see the notes after them.", "values": {"sites": {"Rb1": {"Vzz_1e21_V_per_m2": -9.44, "asymmetry": 0.01, "Vzz_axis": "at 48° to its shortest bond (to O)", "isotope": "87Rb", "quadrupole_coupling_size_MHz": 30.5, "highest_NQR_line_MHz": 15.2}, "Rb2": {"Vzz_1e21_V_per_m2": -11.4, "asymmetry": 0.15, "Vzz_axis": "at 42° to its shortest bond (to O)", "isotope": "87Rb", "quadrupole_coupling_size_MHz": 36.9, "highest_NQR_line_MHz": 18.5}, "Ca": {"Vzz_1e21_V_per_m2": 3.04, "asymmetry": 0.08, "isotope": "43Ca", "quadrupole_coupling_size_MHz": 3.0, "highest_NQR_line_MHz": 0.642}, "Th": {"Vzz_1e21_V_per_m2": 54.3, "asymmetry": 0.15, "isotope": "229Th", "quadrupole_coupling_size_MHz": 4085, "highest_NQR_line_MHz": 1220}, "O1": {"Vzz_1e21_V_per_m2": -1.79, "asymmetry": 0.22, "isotope": "17O", "quadrupole_coupling_size_MHz": 1.11, "highest_NQR_line_MHz": 0.329}, "O2": {"Vzz_1e21_V_per_m2": 0.57, "asymmetry": 0.85, "isotope": "17O", "quadrupole_coupling_size_MHz": 0.351, "highest_NQR_line_MHz": 0.095}}}, "structure": {"cell": {"a": 6.174, "b": 3.662, "c": 6.846, "beta": 107.6}, "sites": [["Rb", "1a", 0, 0, 0], ["Rb", "1e", 0.5, 0.5, 0], ["Ca", "1f", 0, 0.5, 0.5], ["Th", "1g", 0.5, 0, 0.5], ["O", "2m", 0.2422, 0, 0.6782], ["O", "2n", 0.2836, 0.5, 0.3184]], "relaxed_in": "r²SCAN", "starting_structure": "a calculated one from the Alexandria database"}, "ground_state": {"method": "r²SCAN", "program": "dft", "energy_above_hull_meV_per_atom": 22, "magnetic_order": "none"}, "notes_on_the_results": {"notes": ["Where the asymmetry is near 1, Vzz's sign and axis say little."]}, "run_times": {"this_property": ["r²SCAN single point with electric field gradients (8 atoms, 240 k-points): 6 s on 4 vCPUs (AMD EPYC)."]}}